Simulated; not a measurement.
{"formula": "Ca2AlMoO6", "space_group": "P2_1/c", "property": "surface energy and band edges", "of": {"face": "(0 1 0)", "termination": "half a plane of O, with half a plane of O at 0.36 Å and Ca at 1.33 Å beneath it as cut"}, "method": {"name": "r²SCAN+U (U = 2.7 eV on Mo) on a slab", "program": "dft"}, "notes": ["The cut isn't flat, but goes round some atoms.", "In the slab, the orbitals that have a U started from the crystal's own filling. The free atoms were slightly shaken. The outer ions' other fillings weren't searched, and one may lie lower.", "The slab is bare and stoichiometric. A learned potential (PET-OMat) chose its cut and starting positions, from which r²SCAN+U relaxed it.", "The remaining notes are on the crystal's structure and ground state.", "The gap in r²SCAN+U may be too narrow, but a U on Mo or W can also open a gap in a crystal that is really a metal.", "r²SCAN+U can choose the wrong magnetic order, or give one to a crystal that really has none.", "A U can give moments to a compound with one d electron that really has none, as it does the metal SrVO₃, and VO₂, whose ions really pair."], "caution": "Some of these results are doubtful; see the notes after them.", "values": {"surface_energy_J_per_m2": null, "ionisation_energy_eV": null, "electron_affinity_eV": null}, "structure": {"cell": {"a": 5.328, "b": 5.372, "c": 9.264, "beta": 124.63}, "sites": [["Ca", "4e", 0.2402, 0.0378, 0.7467], ["Al", "2a", 0, 0, 0], ["Mo", "2d", 0.5, 0, 0.5], ["O", "4e", 0.1635, 0.2191, 0.4603], ["O", "4e", 0.2566, 0.7148, 0.4651], ["O", "4e", 0.3144, 0.0164, 0.2427]], "relaxed_in": "r²SCAN+U (U = 2.7 eV on Mo)", "starting_structure": "a calculated one from the Alexandria database", "slab": {"atoms": 40, "thickness_A": 10.7, "surface_cell": {"a": 5.33, "b": 7.62, "gamma": 90.5}}}, "ground_state": {"method": "r²SCAN+U", "program": "dft", "energy_above_hull_meV_per_atom": 8, "magnetic_order": "ferromagnetic"}, "notes_on_the_results": {"notes": ["The slab, or the cell that it's set against, may not have kept the crystal's state of spins and orbitals. So its figures are unreliable, and none is given as a value.", "The cut breaks 19.7 Ca–O (2.40 to 2.66 Å) and 9.8 Al–O (1.88 to 1.95 Å) bonds per nm², besides 4.9 Ca–O (3.01 Å) contacts, for the two new faces together."], "on_the_method": {"known_error": "None applies, since it gives no value."}}, "run_times": {"this_property": ["The learned potential PET-OMat, first guess at the structure, which DFT may not use (20 atoms): 9 s on 4 vCPUs (Intel Xeon).", "The learned potential PET-OMat, screening and relaxations of candidate slabs, 3 runs (at most 96 atoms): from 2.6 min (1 face) to 9.5 min (14 faces) on 16 vCPUs (AMD EPYC), summing to 15 min.", "r²SCAN+U relaxation in a fixed cell, 12 runs (spin-polarised): from 33 s (20 atoms, 60 k-points, 6 steps) to 4.5 min (60 atoms, 25 k-points, cell with vacuum, 8 steps) on 16 vCPUs, summing to 24 min.", "r²SCAN+U single point, 2 runs (20 atoms, 60 k-points, spin-polarised): 19 to 20 s each on 4 vCPUs (AMD EPYC).", "r²SCAN+U single point, 15 runs (spin-polarised): from 15 s (20 atoms, 4×4×4 k-mesh) to 2.1 min (60 atoms, 36 k-points, cell with vacuum) on 16 vCPUs (AMD EPYC), summing to 15 min.", "r²SCAN+U single point with band energies, 3 runs (60 atoms, spin-polarised, cell with vacuum): from 2.9 min (12 k-points, bands at 29 k-points) to 3.8 min (36 k-points, bands at 38 k-points) on 16 vCPUs (AMD EPYC), summing to 10 min.", "r²SCAN+U single point with band energies (20 atoms, 36 k-points, bands at 1 k-point, spin-polarised): 14 s on 4 vCPUs (AMD EPYC).", "HSE06 single point with band energies, 2 runs (20 atoms, 36 k-points, bands at 4 k-points, spin-polarised): 51 to 54 s each on 16 vCPUs (AMD EPYC).", "PBEsol+U single point, 2 runs (20 atoms, 12 k-points, spin-polarised): 9 to 10 s each on 4 vCPUs (AMD EPYC).", "PBEsol+U search for the lowest filling of the orbitals (20 atoms, 12 k-points, spin-polarised, light settings): 96 s on 4 vCPUs (AMD EPYC).", "HSE06 single point, 3 runs (40 atoms, spin-polarised, cell with vacuum): from 25 min (6 k-points) to 41 min (12 k-points) on 16 vCPUs, summing to 99 min.", "Together these used 44 vCPU-hours.", "These runs were for 5 cuts of its faces together."]}}